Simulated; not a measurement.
{"formula": "CeNiSb2", "space_group": "P2_1/m", "property": "magnetic ordering temperature, exchange couplings and magnons", "method": {"name": "r²SCAN linear response, with a classical Monte Carlo", "program": "The DFT code and UppASD 6.0.2"}, "notes": ["These values belong to the calculated collinear order, which may well not be the real one, and another order would have others.", "The spins are turned slightly, with all the electrons free to relax, and the energy is mapped on E = −Σ J e·e over pairs of unit vectors, so a positive J favours parallel spins.", "The response is on a k-mesh of 270 points, with 172 empty bands and a smearing of 0.1 eV.", "The Curie–Weiss temperature is much rougher than an ordering temperature, and can have the wrong sign where couplings compete.", "The remaining notes are on the crystal's structure and ground state.", "r²SCAN leaves the 4f electron of trivalent Ce at the Fermi level, which can make an insulator a metal. A partly filled 4f shell has several states in r²SCAN, and a calculation can end in one that is up to 0.1 eV per atom above the lowest.", "r²SCAN can give a metal moments that are too large, or that the real one lacks, and can choose the wrong order."], "caution": "Some of these results are doubtful; see the notes after them.", "values": {"curie_temperature_K": null}, "structure": {"cell": {"a": 4.421, "b": 4.376, "c": 9.804, "beta": 91.01}, "sites": [["Ce", "2e", 0.2399, 0.25, 0.2392], ["Ni", "2e", 0.7934, 0.25, 0.0012], ["Sb", "2e", 0.2788, 0.25, 0.8708], ["Sb", "2e", 0.7507, 0.25, 0.4995]], "relaxed_in": "r²SCAN", "starting_structure": "a calculated one from the Materials Project"}, "measured": ["The measured magnetic order of its Ce atoms is ferromagnetic, at low temperature, for the crystal whose published structure has space group P4/nmm (quoted by Datta et al., arXiv:2204.11078, 2022).", "The measured Curie temperature of its Ce atoms is 6 K, for the crystal whose published structure has space group P4/nmm (quoted by Datta et al., arXiv:2204.11078, 2022).", "A real order can be non-collinear, or repeat over a longer distance than any of the few arrangements that are calculated."], "ground_state": {"method": "r²SCAN", "program": "dft", "energy_above_hull_meV_per_atom": 25, "magnetic_order": "ferrimagnetic"}, "notes_on_the_results": {"notes": ["Because of the f moments of Ce, none of the figures below is given as a value.", "In this calculation it is a metal. Its spins are Ce 0.94 μB, with what they induce around them. Spin–orbit coupling is left out, and the functional describes the f moments of Ce badly, so what follows may be far from the truth.", "The chief couplings in meV, each with the first atom's number of such neighbours and how their spins lie: Ce–Ce −3.09 (2 at 4.38 Å, parallel), +0.60 (2 at 5.56 Å, opposed), −0.31 (4 at 5.99 Å, opposed), +0.74 (4 at 6.22 Å, parallel), −2.32 (2 at 8.28 Å, opposed), −1.48 (2 at 8.55 Å, opposed).", "All of one atom's couplings add up to: Ce +3.41 meV. In such a sum each counts as positive where it favours this order. The model fades them out between 7 and 14 Å, and each sum is of the faded ones, though the chief couplings are given whole. In the model, parallel spins lie 6.7 meV per spin above this order, with the structure held.", "Cooled in UppASD, the model ends in a spiral or canted state, 2.8 meV per spin below this order. That gain is 62.3% of the cooled state's energy. In that state the Ce–Ce pairs at 4.38 Å that are parallel in this order have a mean cosine of −0.96, and the Ce–Ce pairs at 8.28 Å that are opposed in this order have a mean cosine of −0.14.", "In a classical Monte Carlo (UppASD) the cooled state orders at 13 K, against 35 K in mean field. That state isn't the collinear order that was calculated. Couplings from small turns may not hold so far from the calculated order, so they suggest only that turning some spins would lower it. In one direction its order has next to no stiffness, since its layers or chains are hardly coupled or since couplings cancel, and a lone layer or chain of such spins never quite orders. So the Monte Carlo's figure is only an estimate: the temperature at which the order spreads across the finite sample that was simulated, or across one of its layers. Whether and where the real crystal orders would depend on its anisotropy and on quantum fluctuations, which are left out. The Curie–Weiss temperature is −39 K.", "The remaining notes are on the crystal's structure and ground state.", "The crystal's relaxation began in space group P4/nmm with 8 atoms in the primitive cell, and didn't keep that symmetry."]}, "run_times": {"this_property": ["r²SCAN single point (16 atoms, 48 k-points, spin-polarised, light settings): 4.5 min on 16 vCPUs (AMD EPYC).", "r²SCAN single point with exchange couplings (16 atoms, 270 k-points, spin-polarised): 50 min on 32 vCPUs (AMD EPYC).", "UppASD, classical Heisenberg Monte Carlo temperature scan with the model's ground state (4 spins and 276 couplings per cell, supercells of some thousands of spins): 41 s on 16 vCPUs (Intel Xeon).", "Together these used 28 vCPU-hours."]}}